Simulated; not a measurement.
{"formula": "C11H15ClN4O", "space_group": "P-1", "property": "orbital make-up of the electronic states", "method": {"name": "r²SCAN+rVV10, with Löwdin's projections of the states", "program": "our DFT code", "known_error": "In our tests on 61 crystals, our DFT code and VASP agreed within 0.05 eV on a centre and 1 point on a share nine times in ten, but another choice of orbitals often changes a share by 10 to 60% of itself, and typically moves a centre by 0.1 eV, or by 0.3 for an early metal's d and 0.7 for a metal's p."}, "notes": ["Our DFT code projects the states on free atoms' orbitals, made orthogonal by Löwdin's method, and our own script averages over energy, so counts and shares are approximate.", "A shell's centre is the mean energy of the middle 80% of its filled states, over all its element's atoms, and its marks are the means around their 10% and 90% points. Its count includes its share of the bonds, so a formally empty shell has one too.", "Energies are from the valence-band top, and states are counted down to −12 eV. A shell may have gaps between its marks, so its centre is a mean and needn't be a level. Weight in a distant band can pull a mark far out, and the centre too.", "The shares of the highest filled and the lowest empty state are means over any states that are degenerate with them. Those within 0.3 eV can differ, since a flatter band nearby can outweigh that state.", "The rest of the states lies in shells that aren't named, such as most elements' outer s, or in no orbital, as between the atoms.", "The remaining notes are on the crystal's structure and ground state.", "In a crystal of molecules, the gap in r²SCAN+rVV10 was typically 35 to 45% narrower than by G₀W₀ in our tests."], "caution": "Some of these results are doubtful; see the notes after them.", "structure": {"cell": {"a": 5.782, "b": 10.881, "c": 10.066, "alpha": 106.25, "beta": 101.37, "gamma": 97.21}, "sites": [["C", "2i", -0.0388, 0.4068, 0.1313], ["C", "2i", -0.0473, 0.2954, -0.0022], ["C", "2i", 0.1171, 0.2033, 0.0324], ["C", "2i", 0.1848, 0.7572, 0.5995], ["C", "2i", 0.275, 0.1803, 0.6034], ["C", "2i", 0.2176, 0.481, 0.2036], ["C", "2i", 0.3735, 0.7778, 0.5304], ["C", "2i", 0.3848, 0.689, 0.3955], ["C", "2i", 0.3825, 0.3884, 0.2369], ["C", "2i", 0.3737, 0.2789, 0.1015], ["C", "2i", 0.4356, 0.1157, 0.4139], ["H", "2i", 0.0277, 0.9298, 0.3813], ["H", "2i", 0.1079, 0.6329, 0.7926], ["H", "2i", 0.1541, 0.5261, 0.8937], ["H", "2i", 0.0969, 0.217, 0.7589], ["H", "2i", 0.0523, 0.158, 0.1063], ["H", "2i", 0.0104, 0.3371, 0.9194], ["H", "2i", 0.2326, 0.7563, 0.0513], ["H", "2i", 0.0937, 0.5664, 0.3905], ["H", "2i", 0.1937, 0.8348, 0.6994], ["H", "2i", 0.1115, 0.1234, 0.9366], ["H", "2i", 0.3201, 0.3476, 0.3143], ["H", "2i", 0.2875, 0.5296, 0.134], ["H", "2i", 0.4349, 0.5558, 0.7128], ["H", "2i", 0.5068, 0.7866, 0.8748], ["H", "2i", 0.5602, 0.6796, 0.9749], ["O", "2i", 0.0182, 0.6618, 0.5556], ["N", "2i", 0.1008, 0.1533, 0.6657], ["N", "2i", 0.2151, 0.5821, 0.333], ["N", "2i", 0.2626, 0.0913, 0.4743], ["N", "2i", 0.4409, 0.2882, 0.6692], ["Cl", "2i", 0.4108, 1.0014, 0.248]], "relaxed_in": "r²SCAN+rVV10", "starting_structure": "a measured one from the Crystallography Open Database"}, "values": {"filled_shells": {"C 2p": {"electrons_per_atom": 2.7, "centre_eV": -4.96, "lower_mark_eV": -9.4, "upper_mark_eV": -1.8}, "H 1s": {"electrons_per_atom": 0.7, "centre_eV": -5.2, "lower_mark_eV": -9.9, "upper_mark_eV": -1.9}, "O 2p": {"electrons_per_atom": 4.6, "centre_eV": -3.26, "lower_mark_eV": -6.5, "upper_mark_eV": -0.4}, "N 2p": {"electrons_per_atom": 3.9, "centre_eV": -4.54, "lower_mark_eV": -10.2, "upper_mark_eV": -0.4}, "Cl 3p": {"electrons_per_atom": 5.1, "centre_eV": -3.38, "lower_mark_eV": -6.7, "upper_mark_eV": -1.9}}, "shares_within_0.3_eV_of_the_valence_band_top_percent": {"N 2p": 52, "C 2p": 34, "O 2p": 10, "H 1s": 2, "Cl 3p": 1, "the rest": 2}, "shares_within_0.3_eV_of_the_conduction_band_bottom_percent": {"C 2p": 62, "O 2p": 18, "N 2p": 13, "Cl 3p": 2, "H 1s": 1, "the rest": 4}, "shares_of_the_highest_filled_state_percent": {"N 2p": 51, "C 2p": 35, "O 2p": 9, "H 1s": 3, "Cl 3p": 1, "the rest": 2}, "shares_of_the_lowest_empty_state_percent": {"C 2p": 61, "O 2p": 20, "N 2p": 11, "Cl 3p": 3, "H 1s": 1, "the rest": 5}}, "ground_state": {"method": "r²SCAN+rVV10", "program": "our DFT code", "energy_above_hull_meV_per_atom": 182, "magnetic_order": "none"}, "notes_on_the_results": {"notes": ["What a shell has below the lowest energy that is counted, as in the 2s bands of N, O and F, is left out, so its count can be short. That limit may run through a band here, so the marks and centres of N 2p may depend on it.", "The remaining notes are on the crystal's structure and ground state.", "The crystal's relaxation moved far from the starting structure.", "Its cell's c ends 7% shorter than in the measured structure from which it began. The calculation leaves out thermal and zero-point expansion."]}, "run_times": {"this_property": ["Our DFT code, r²SCAN+rVV10 single point with density of states (64 atoms, 45 k-points, 360-point k-mesh for the density of states): 96 s on 16 vCPUs (AMD EPYC)."]}}